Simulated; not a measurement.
{"formula": "ZnCoF6", "space_group": "R-3", "property": "phonon spectrum", "method": {"name": "harmonic phonons by finite displacements in r²SCAN+U", "program": "The DFT code for the forces and phonopy 4.13 for the interpolation, with our own scripts for the force constants and sums", "known_error": "In our tests of r²SCAN on magnetic insulators, mostly with a U, the highest optical frequency at Γ, without any longitudinal shift, was typically 1% from the measured one and at worst 35% (17 crystals), and the entropy, which lacks the spins' part, up to 22% too low (4)."}, "notes": ["Those differ slightly, which adds to the error of any difference between the runs, and can by itself fail a check.", "The force constants are from frozen waves at 8 distinct wavevectors, on a superlattice that is at least 14 Å across.", "The LO–TO splitting is from Born charges and ε∞ found by perturbation theory with PBEsol+U, on the crystal as relaxed in PBEsol+U, with a U of 3.32 eV on Co, so the longitudinal modes and the highest frequency are less sure than the rest.", "The optical frequencies at Γ are without the shift of the longitudinal modes.", "The sums over the modes are given whether or not the crystal survives to each temperature, and leave out anharmonicity, thermal expansion and the spins' part.", "An instability between the calculated wavevectors could be missed, as could a weak one to a uniform strain.", "The Debye temperature is that of a Debye spectrum with the same mean frequency, and can lie far from the usual one, which rests on the sound waves.", "The dispersion's lines are in the reciprocal axes of the conventional cell, and run from Γ up to the wave that doubles the primitive cell. A point with * is interpolated, which is least sure for the lowest branches, and can make a real mode imaginary. At ζ = 0 the longitudinal modes have their shift for that direction.", "Wavevectors q are in the reciprocal axes of the conventional cell.", "The remaining notes are on the crystal's structure and ground state.", "In our tests on five chlorides and bromides, the gap in r²SCAN with a U was up to 1.5 eV too narrow. We have tested no fluoride, whose gap may be several eV too narrow.", "r²SCAN+U can choose the wrong magnetic order, or give one to a crystal that really has none."], "structure": {"cell": {"a": 4.887, "c": 13.047}, "sites": [["Zn", "3a", 0, 0, 0], ["Co", "3b", 0, 0, 0.5], ["F", "18f", 0.0201, 0.3097, 0.5787]], "relaxed_in": "r²SCAN+U (U = 2.3 eV on Co)", "starting_structure": "a calculated one from the Materials Project"}, "values": {"has_imaginary_modes": false, "highest_frequency_cm-1": 690, "optical_frequencies_at_gamma_cm-1": [145, 145, 179, 179, 180, 215, 236, 236, 304, 308, 321, 321, 359, 395, 395, 459, 459, 598, 602, 615, 615], "highest_longitudinal_frequency_at_gamma_cm-1": 681, "frequencies_at_zone_boundary_cm-1": {"q = (0, 1/2, 1)": [76, 77, 111, 129, 143, 180, 185, 191, 198, 251, 259, 274, 304, 311, 327, 352, 387, 389, 456, 543, 582, 606, 627, 641], "q = (1/2, 0, 1/2)": [99, 109, 112, 115, 125, 165, 180, 192, 224, 252, 259, 291, 303, 321, 326, 347, 359, 390, 489, 502, 577, 599, 602, 690], "q = (0, 0, 3/2)": [108, 108, 113, 113, 134, 173, 185, 185, 237, 237, 251, 297, 317, 329, 329, 352, 363, 363, 493, 493, 595, 595, 595, 687]}, "dispersion_cm-1": {"(ζ, 0, 0)": {"ζ = 0": [0, 0, 0, 145, 145, 179, 180, 201, 215, 236, 250, 304, 308, 321, 321, 359, 395, 399, 459, 459, 598, 602, 615, 681], "ζ = 3/8*": [74, 87, 110, 122, 130, 170, 187, 191, 230, 235, 256, 293, 308, 316, 329, 341, 378, 388, 480, 495, 584, 597, 616, 682], "ζ = 3/4": [70, 106, 114, 118, 145, 162, 183, 191, 230, 241, 252, 296, 304, 320, 333, 348, 360, 389, 480, 497, 592, 599, 620, 670], "ζ = 9/8*": [69, 87, 118, 128, 136, 170, 181, 187, 232, 245, 250, 299, 307, 323, 328, 351, 369, 379, 474, 497, 594, 602, 610, 676], "ζ = 3/2": [76, 77, 111, 129, 143, 180, 185, 191, 198, 251, 259, 274, 304, 311, 327, 352, 387, 389, 456, 543, 582, 606, 627, 641]}, "(ζ, ζ, 0)": {"ζ = 0": [0, 0, 0, 145, 145, 179, 180, 201, 215, 236, 250, 304, 308, 321, 321, 359, 395, 399, 459, 459, 598, 602, 615, 681], "ζ = 1/6*": [50, 80, 90, 123, 138, 179, 183, 195, 224, 235, 256, 298, 306, 315, 327, 347, 383, 389, 476, 483, 587, 598, 620, 683], "ζ = 1/4": [71, 103, 110, 122, 137, 162, 181, 191, 235, 238, 253, 289, 307, 322, 329, 336, 376, 385, 489, 494, 580, 595, 625, 676], "ζ = 1/3*": [88, 98, 106, 136, 140, 151, 183, 190, 231, 245, 250, 283, 310, 319, 324, 340, 378, 384, 481, 511, 585, 591, 630, 663], "ζ = 1/2": [76, 77, 111, 129, 143, 180, 185, 191, 198, 251, 259, 274, 304, 311, 327, 352, 387, 389, 456, 543, 582, 606, 627, 641]}, "(0, 0, ζ)": {"ζ = 0": [0, 0, 0, 145, 145, 179, 179, 215, 220, 236, 236, 308, 308, 321, 321, 363, 395, 395, 459, 459, 602, 615, 615, 671], "ζ = 3/8*": [29, 29, 48, 143, 143, 179, 179, 197, 237, 237, 238, 305, 309, 321, 321, 361, 390, 390, 464, 464, 601, 613, 613, 674], "ζ = 3/4*": [59, 59, 91, 136, 136, 181, 181, 181, 239, 239, 251, 301, 311, 323, 323, 358, 378, 378, 476, 476, 598, 607, 607, 680], "ζ = 9/8*": [88, 88, 122, 127, 127, 173, 184, 184, 238, 238, 253, 298, 315, 326, 326, 354, 368, 368, 488, 488, 596, 599, 599, 685], "ζ = 3/2": [108, 108, 113, 113, 134, 173, 185, 185, 237, 237, 251, 297, 317, 329, 329, 352, 363, 363, 493, 493, 595, 595, 595, 687]}}, "density_of_states": {"bin_width_cm-1": 40, "percent_of_modes": [0, 3, 9, 10, 11, 6, 7, 11, 10, 8, 0, 3, 5, 1, 6, 7, 3, 1]}, "mean_frequency_cm-1": 317, "mean_frequency_by_element_cm-1": {"Zn": 182, "Co": 386, "F": 328}, "debye_temperature_of_the_mean_frequency_K": 608, "widest_gap_cm-1": 57, "branch_groups": [{"branches": 11, "range_cm-1": [0, 265], "kinetic_energy_percent": {"F": 66, "Zn": 24}}, {"branches": 7, "range_cm-1": [274, 399], "kinetic_energy_percent": {"F": 86}}, {"branches": 2, "range_cm-1": [456, 543], "kinetic_energy_percent": {"F": 98}}, {"branches": 4, "range_cm-1": [577, 690], "kinetic_energy_percent": {"F": 70, "Co": 30}}], "zero_point_energy_meV_per_atom": 58.9, "vibrational_free_energy_meV_per_atom": {"50 K": 59, "100 K": 57, "200 K": 47, "298 K": 28, "600 K": -65, "1000 K": -246}, "vibrational_entropy_J_per_K_mol_atoms": {"50 K": 1.4, "100 K": 5.4, "200 K": 14.2, "298 K": 21.5, "600 K": 37.0, "1000 K": 49.2}, "isochoric_heat_capacity_J_per_K_mol_atoms": {"50 K": 3.2, "100 K": 8.9, "200 K": 16.5, "298 K": 20.1, "600 K": 23.5, "1000 K": 24.4}, "isochoric_specific_heat_at_298_K_J_per_g_K": 0.674, "mean_on_site_force_constant_N_per_m": {"Zn": 157, "Co": 685, "F": 151}, "rms_displacement_along_one_axis_at_298_K_Å": {"Zn": 0.09, "Co": 0.076, "F": 0.108}, "rms_displacement_along_one_axis_at_0_K_Å": {"Zn": 0.043, "Co": 0.037, "F": 0.062}, "rms_displacement_by_axis_at_298_K_Å": {"Zn": {"c": 0.088, "perpendicular to c": 0.092}, "Co": {"c": 0.073, "perpendicular to c": 0.078}, "F": {"c": 0.109, "perpendicular to c": 0.107}}}, "ground_state": {"method": "r²SCAN+U", "program": "dft", "energy_above_hull_meV_per_atom": 0, "magnetic_order": "antiferromagnetic"}, "notes_on_the_results": {"notes": ["The zone's boundary is listed only where a wave doubles the cell. The softest mode there has 39% of its kinetic energy on F, 37% on Zn and 25% on Co, and moves the atoms mostly perpendicular to c.", "The forces are those of its calculated antiferromagnetic order at 0 K."]}, "run_times": {"this_property": ["r²SCAN+U single point, 43 runs (spin-polarised): from 25 s (16 atoms, 144 k-points) to 89 s (32 atoms, 72 k-points) on 16 vCPUs (AMD EPYC), summing to 39 min.", "r²SCAN+U single point, 50 runs (64 atoms, 36 k-points, spin-polarised): 1.7 to 6.6 min each on 16 vCPUs, summing to 2.6 h.", "PBEsol+U single point (16 atoms, 50 k-points, spin-polarised): 9 s on 4 vCPUs (AMD EPYC).", "PBEsol+U search for the lowest filling of the orbitals, 2 runs (16 atoms, 16 k-points, spin-polarised, light settings): 4 to 37 s each on 4 vCPUs (AMD EPYC).", "PBEsol+U single point, 3 runs (16 atoms, spin-polarised): from 6 s (50 k-points) to 8 s (32 k-points, light settings) on 4 vCPUs (AMD EPYC), summing to 20 s.", "PBEsol+U single point (16 atoms, 256 k-points, spin-polarised): 8 s on 16 vCPUs (AMD EPYC).", "PBEsol+U relaxation (16 atoms, 50 k-points, spin-polarised, 6 steps): 13 s on 4 vCPUs (AMD EPYC).", "PBEsol+U single point with band energies, 2 runs (16 atoms, 256 k-points, spin-polarised): 11 s (bands at 78 k-points) and 12 s (bands at 55 k-points) on 16 vCPUs (AMD EPYC).", "PBEsol+U DFPT permittivity and Born charges with their ground state (16 atoms, 196 k-points, 256-point k-mesh for the field's response in a reduced basis, spin-polarised): 4.7 min on 16 vCPUs (AMD EPYC).", "phonopy, phonon spectrum and thermal properties from given force constants (8 atoms): 6 s on 4 vCPUs (AMD EPYC).", "phonopy, phonon density of states from given force constants (8 atoms): 4 s on 4 vCPUs (AMD EPYC).", "phonopy, phonon dispersion from given force constants (8 atoms): 2 s on 4 vCPUs (AMD EPYC).", "Together these used 53 vCPU-hours."]}}